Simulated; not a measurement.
{"formula": "Mn2Ni9Ga", "space_group": "P4/mmm", "property": "Bader charges", "method": {"name": "r²SCAN, with Bader's analysis of the density", "program": "our DFT code", "known_error": "In our tests on over 100 crystals, our DFT code's and VASP's mean charges of an element differed by 0.01 e in the median, and by about 0.3 e at most, in perchlorates, where our DFT code's match a calculation with all the electrons."}, "notes": ["Sites are numbered by element in the order of the structure's list, and are given only where an element's atoms differ by 0.05 e or more.", "A Bader charge is not an oxidation state: in a salt it's usually smaller, and in an alloy it also counts how the atoms share the space.", "Our own script averages the atoms' charges, and gives any maximum of the density on a bond between two like atoms of a non-metal or metalloid to those atoms.", "Electrons between the atoms, as in an electride, count as an atom's unless the density has a maximum there.", "The remaining notes are on the crystal's structure and ground state.", "r²SCAN can give a metal moments that are too large, or that the real one lacks, and can choose the wrong order."], "values": {"mean_charges_e": {"Mn": 0.69, "Ni": -0.2, "Ga": 0.43}, "charges_of_unlike_sites_e": {"Ni1": -0.15, "Ni2": -0.22, "Ni3": -0.22, "Ni4": -0.19}, "mean_basin_volumes_Å3": {"Mn": 10.0, "Ni": 11.4, "Ga": 10.9}}, "structure": {"cell": {"a": 3.553, "c": 10.573}, "sites": [["Mn", "2g", 0, 0, 0.3326], ["Ni", "1c", 0.5, 0.5, 0], ["Ni", "2e", 0, 0.5, 0.5], ["Ni", "2h", 0.5, 0.5, 0.332], ["Ni", "4i", 0, 0.5, 0.1656], ["Ga", "1a", 0, 0, 0]], "relaxed_in": "r²SCAN", "starting_structure": "a calculated one from the Alexandria database"}, "ground_state": {"method": "r²SCAN", "program": "our DFT code", "energy_above_hull_meV_per_atom": 3, "magnetic_order": "ferromagnetic"}, "run_times": {"this_property": ["Our DFT code, r²SCAN single point with Bader charges (12 atoms, 726 k-points, spin-polarised): 48 s on 16 vCPUs (AMD EPYC)."]}}